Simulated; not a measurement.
{"formula": "KCoF3", "space_group": "Pm-3m", "property": "the electronic and static permittivities, Born charges and optical vibrations at Γ", "method": {"name": "the dielectric response, starting from the crystal as relaxed in PBE+D3", "program": "our DFT code", "run_in": "PBE+D3", "as_run": ["Our DFT code calculated the response to a field and the vibrations at Γ by perturbation theory in PBE+D3, for the relaxed crystal, in its magnetic order and averaged over that order's domains."], "by_quantity": ["birefringence: PBE+D3, of the electrons alone, at long wavelengths; in size", "refractive index: PBE+D3, of the electrons alone, at long wavelengths"], "in_general": "Perturbation theory gives the electronic permittivity and, except in most magnets, the Born charges. Where it can't take the ground state's functional, another stands in. Harmonic vibrations give the ions' part. Against measurements, r²SCAN's electronic permittivity was typically 5% off (HSE06's 2%), at worst 31% high or 66% low, and the top frequency 3%. Across 120 crystals, r²SCAN's static permittivity was typically 4% off below 20, and 21% above. Our DFT code gives the electrons' response and force constants. A repeat uses VASP. Our own scripts take slopes where runs give only forces or Berry phases, impose symmetry and sum rules, find the modes, and apply Gonze and Lee's formulas.", "caveats": ["In our tests r²SCAN's ε∞ was 7% above measurement in GaAs, but 29% in Cu₂O, whose band edge has d states."]}, "notes": ["Our DFT code calculated the response to a field and the vibrations at Γ by perturbation theory in PBE+D3, for the relaxed crystal, in its magnetic order and averaged over that order's domains."], "caution": "Some of these results are doubtful; see the notes after them.", "structure": {"cell": {"a": 4.085}, "sites": [["K", "1a", 0, 0, 0], ["Co", "1b", 0.5, 0.5, 0.5], ["F", "3c", 0, 0.5, 0.5]], "relaxed_in": "PBE+D3", "starting_structure": "a measured one from the Crystallography Open Database"}, "values": {"electronic_permittivity": 3.05, "static_permittivity": 8.6, "refractive_index": 1.748, "birefringence": 0, "lowest_optical_vibration_at_Γ_in_cm⁻¹": 124, "highest_vibration_at_Γ_without_the_longitudinal_shift_in_cm⁻¹": 402, "highest_vibration_at_Γ_with_the_longitudinal_shift_in_cm⁻¹": 479}, "notes_on_the_results": {"notes": ["Electronic permittivity ε∞, with the ions held: 3.05. Well below the gap and above the vibrations, the mean gives a refractive index of 1.748. In PBE+D3, whose gaps are usually too narrow, the least direct gap is only 0.69 eV, so the index and the figures that follow from it may be too large. In our tests r²SCAN's ε∞ was 7% above measurement in GaAs, but 29% in Cu₂O, whose band edge has d states.", "Born charges in e, as means over directions: K +1.21, Co +2.35, F −1.19 (principal values −1.96, −0.80 and −0.80).", "Static permittivity, with the ions free and the cell held: 8.56. Of the 5.51 that the ions add to the mean, 2.50 comes from the vibration at 124 cm⁻¹ (kinetic energy 75% K, 13% F and 12% Co), 1.99 from that at 208 cm⁻¹ (64% F and 36% Co) and 1.02 from that at 402 cm⁻¹ (86% F and 14% Co). The polar vibrations' mean frequency, weighted by what each adds and taken over inverse squares, is 160 cm⁻¹.", "Optical vibrations at Γ, without the longitudinal shift, in cm⁻¹: 124* (×3), 161 (×3), 208* (×3), 402* (×3). Those marked * are infrared-active. The lowest one's kinetic energy is 75% K, 13% F and 12% Co, and the highest one's 86% F and 14% Co. With the field that a long polar wave brings, the highest frequency in any direction is 479 cm⁻¹, and that vibration's kinetic energy is 77% F and 21% Co."], "on_the_method": {"caveats": ["In PBE+D3, whose gaps are usually too narrow, the least direct gap is only 0.69 eV, so the index and the figures that follow from it may be too large."]}}, "run_times": {"this_calculation": ["Our DFT code, PBE+D3 DFPT Γ-point phonons, permittivity and Born charges with their ground state (10 atoms, 7×7×7 k-mesh, 8×8×8 k-mesh for the field's response in a reduced basis, spin-polarised): 2.6 min on 16 vCPUs (AMD EPYC)."]}}